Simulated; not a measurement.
{"material": "amorphous Ga₄₅In₄₀Sn₁₅ oxide", "family": "amorphous oxide semiconductors", "design": {"base": "Ga", "second": "Sn", "second_percent": 15, "third": "In", "third_percent": 40, "fourth": null, "fourth_percent": 0}, "nominal_atomic_percent": {"Ga": 17.48, "In": 15.53, "O": 61.17, "Sn": 5.83}, "method": "One cell of this glass, which learned potentials quenched from the melt and DFT then relaxed. One cell's values scatter about the glass's. Springs kept the hot anions from pairing. So fast a quench leaves more disorder than a real glass has, and the composition may really crystallise or unmix. VASP then calculated the cells in r²SCAN+rVV10 at one k-point, without spin. A cell counts as relaxed if no force is over 0.15 eV/Å. A learned potential proposes how the ions follow a strain or a field, and directions in which it slides are pinned. That can leave one cell's modulus a fifth too high. The moduli are Voigt's averages, an upper bound. Neighbours are counted within 1.32 times the cation's usual distance to its three nearest anions, and their means are over the cations. The mean bond length averages each kind of bond's median. The formation energy is from the elements' crystals and molecules, whose runs had their own cutoff and k-meshes, with no correction. The electrons' responses are plain r²SCAN's. ε∞ is from our DFT code, by perturbation theory on a 3×3×3 mesh, with the cells as VASP had relaxed them. The ions' part of κ is VASP's, with Born charges from a finite field at one k-point. The spectrum is VASP's, of independent electrons on a 3×3×3 mesh, with the empty bands raised by HSE06's shift. Tauc's line is fitted where α is 30,000 to 200,000 per cm, and no gap is given where it ends well below the cells' lowest transitions. The index is at 633 nm, from our DFT code's ε∞, with that spectrum's dispersion.", "check_against_measurements": {"summary": "Against measurements on dense films and bulk glasses of oxides and oxynitrides, this method's mean error, and its root-mean-square error in a change, were: density 1% low and 5% (45 cases); Young's modulus 18% low and 21% (29 cases); index 1% high and 3% (34 cases); dielectric constant κ 3% low and 37% (76 cases); Tauc gap 13% low and 23% (31 cases, and 1 with no value). Over amorphous materials of all sorts, they were 1% high and 2% for 50 bond lengths, and 1% high and 13% for 53 coordination numbers. No formation energy or thermal conductivity was compared. Those cases had ε∞ from VASP's finite field at one k-point, so the index and κ with our DFT code's ε∞ haven't been compared with measurements.", "properties": {"density": {"bar": "met", "least_change_taken_as_resolved": "12%"}, "Young's modulus": {"bar": "missed, with an error in a change of 21% (23% among films), against a bar of 11% and 64% for predicting no change", "least_change_taken_as_resolved": "26%"}, "refractive index": {"bar": "missed, with an error in a change of 4.1% among films, against a bar of 3.5% and 19% for predicting no change", "least_change_taken_as_resolved": "7%"}, "dielectric constant κ": {"bar": "missed, with an error in a change of 37% (45% among films), against a bar of 15% and 90% for predicting no change", "least_change_taken_as_resolved": "57%"}, "mean bond length": {"bar": "missed, with an error in a change of 2.7% among films, against a bar of 2% and 22% for predicting no change", "least_change_taken_as_resolved": "4%"}, "mean coordination number": {"bar": "missed, with an error in a change of 13% (15% among films), against a bar of 10% and 69% for predicting no change", "least_change_taken_as_resolved": "17%"}}}, "atoms_in_the_cell": {"Ga": 18, "In": 16, "O": 63, "Sn": 6}, "density_g_per_cm3": 6.175, "youngs_modulus_gpa": 119.199, "mean_coordination": 5.225, "mean_bond_length_angstrom": 2.037, "formation_energy_ev_per_atom": -1.86, "static_dielectric_constant": 14.475, "refractive_index": 2.08, "bulk_modulus_gpa": 111.362, "shear_modulus_gpa": 45.097, "electronic_dielectric_constant": 4.121, "hse06_gap_between_levels_at_gamma_ev": 2.48, "failures": [], "structure_from_the_learned_potential": {"cubic_cell_side_angstrom": 10.93, "positions_angstrom": {"Ga": [[5.483, 10.385, 8.877], [8.855, 0.366, 2.389], [5.723, 2.04, 3.064], [6.088, 9.915, 2.438], [10.261, 0.278, 4.996], [2.204, 10.914, 5.932], [10.328, 3.139, 2.718], [5.12, 5.41, 0.644], [9.636, 7.871, 7.9], [8.315, 4.748, 8.781], [4.454, 5.463, 8.311], [3.142, 9.204, 3.252], [1.664, 7.102, 0.563], [4.713, 1.942, 0.096], [5.507, 6.86, 3.628], [1.661, 5.936, 6.336], [9.66, 2.365, 10.43], [0.461, 8.599, 5.843]], "In": [[2.257, 8.299, 8.704], [7.462, 3.447, 1.213], [3.05, 2.387, 8.228], [2.333, 1.319, 3.14], [0.171, 2.834, 6.281], [7.026, 5.627, 6.485], [2.231, 3.516, 0.691], [9.197, 6.358, 0.753], [8.637, 9.733, 10.668], [0.103, 8.991, 2.408], [2.621, 6.019, 3.249], [6.565, 7.443, 9.389], [8.184, 2.744, 5.121], [5.419, 0.357, 5.76], [6.516, 2.587, 8.045], [4.404, 3.845, 5.225]], "O": [[0.613, 6.745, 4.938], [9.751, 5.358, 9.794], [10.017, 10.392, 1.284], [1.988, 7.881, 2.616], [0.415, 10.459, 6.718], [9.196, 2.319, 1.302], [9.458, 7.74, 3.242], [8.394, 4.005, 6.976], [6.038, 0.363, 3.743], [2.553, 4.921, 4.963], [8.661, 10.382, 4.148], [4.838, 6.317, 9.968], [5.657, 5.492, 4.867], [0.308, 3.262, 10.522], [10.014, 9.213, 9.077], [2.577, 4.038, 9.505], [10.098, 3.97, 4.614], [4.06, 2.567, 3.627], [9.403, 8.615, 6.192], [3.029, 1.469, 0.851], [1.87, 10.393, 2.086], [7.006, 5.326, 0.724], [0.519, 7.521, 7.427], [5.59, 6.862, 7.408], [8.072, 3.124, 9.766], [4.006, 4.013, 7.227], [7.944, 7.75, 0.042], [3.085, 6.641, 7.354], [1.47, 6.548, 9.709], [6.969, 9.443, 9.332], [1.178, 2.911, 2.436], [4.295, 9.098, 8.228], [8.153, 6.48, 5.0], [10.85, 7.612, 0.836], [1.885, 5.465, 1.399], [9.464, 1.497, 6.217], [0.405, 9.744, 4.359], [1.818, 10.378, 9.47], [6.648, 8.252, 3.222], [9.66, 4.949, 2.289], [8.227, 6.676, 8.123], [7.167, 3.187, 3.343], [6.387, 4.684, 8.403], [4.846, 2.385, 9.275], [2.82, 8.389, 10.82], [3.559, 0.954, 6.751], [3.998, 7.743, 4.409], [6.114, 1.871, 1.261], [6.14, 2.521, 5.833], [6.096, 9.184, 5.781], [7.458, 10.523, 1.433], [9.552, 0.733, 9.688], [4.347, 3.773, 0.76], [2.442, 9.02, 6.329], [3.309, 10.685, 4.376], [1.168, 1.395, 5.02], [9.695, 1.563, 3.577], [6.304, 0.564, 7.665], [4.559, 6.16, 2.25], [0.963, 1.897, 8.046], [4.382, 9.619, 1.916], [4.668, 0.026, 10.417], [0.655, 4.643, 7.246]], "Sn": [[8.059, 8.567, 4.685], [0.722, 4.799, 9.264], [0.123, 0.052, 8.615], [9.861, 5.951, 4.08], [4.381, 8.18, 6.41], [2.975, 10.325, 0.362]]}}, "structure_relaxed_by_dft": {"cubic_cell_side_angstrom": 10.897, "positions_angstrom": {"Ga": [[5.504, 10.372, 8.822], [8.847, 0.404, 2.361], [5.711, 2.05, 3.053], [6.089, 9.889, 2.4], [10.223, 0.267, 5.0], [2.193, 10.868, 5.928], [10.307, 3.151, 2.719], [5.107, 5.427, 0.643], [9.599, 7.839, 7.893], [8.267, 4.747, 8.799], [4.405, 5.42, 8.318], [3.137, 9.167, 3.239], [1.645, 7.101, 0.582], [4.737, 1.919, 0.075], [5.471, 6.833, 3.603], [1.621, 5.924, 6.346], [9.641, 2.343, 10.409], [0.45, 8.562, 5.82]], "In": [[2.245, 8.277, 8.675], [7.434, 3.443, 1.18], [3.041, 2.366, 8.22], [2.32, 1.304, 3.142], [0.189, 2.833, 6.249], [6.98, 5.583, 6.471], [2.259, 3.504, 0.696], [9.134, 6.363, 0.768], [8.636, 9.703, 10.626], [0.085, 8.983, 2.399], [2.551, 5.987, 3.26], [6.515, 7.449, 9.353], [8.162, 2.719, 5.085], [5.378, 0.355, 5.71], [6.536, 2.579, 7.989], [4.36, 3.824, 5.206]], "O": [[0.613, 6.73, 4.898], [9.723, 5.32, 9.814], [10.03, 10.414, 1.255], [1.963, 7.849, 2.586], [0.404, 10.415, 6.704], [9.177, 2.307, 1.313], [9.409, 7.735, 3.242], [8.318, 3.941, 6.992], [6.045, 0.362, 3.718], [2.502, 4.878, 4.969], [8.65, 10.348, 4.121], [4.796, 6.334, 9.947], [5.613, 5.471, 4.851], [0.346, 3.211, 10.483], [10.046, 9.166, 9.07], [2.611, 4.063, 9.475], [10.067, 3.982, 4.623], [4.029, 2.552, 3.6], [9.365, 8.598, 6.182], [3.034, 1.466, 0.818], [1.876, 10.37, 2.083], [7.001, 5.343, 0.731], [0.509, 7.452, 7.391], [5.574, 6.835, 7.382], [8.032, 3.108, 9.78], [3.976, 3.981, 7.201], [7.889, 7.752, 0.042], [3.072, 6.611, 7.349], [1.444, 6.547, 9.686], [7.014, 9.43, 9.228], [1.191, 2.907, 2.437], [4.3, 9.078, 8.196], [8.122, 6.462, 5.014], [10.785, 7.614, 0.825], [1.851, 5.436, 1.39], [9.439, 1.499, 6.221], [0.438, 9.727, 4.343], [1.84, 10.385, 9.437], [6.623, 8.219, 3.196], [9.638, 4.946, 2.285], [8.199, 6.637, 8.116], [7.15, 3.214, 3.316], [6.335, 4.667, 8.42], [4.864, 2.321, 9.211], [2.811, 8.372, 10.776], [3.55, 0.94, 6.748], [3.958, 7.712, 4.401], [6.126, 1.838, 1.256], [6.106, 2.518, 5.775], [6.093, 9.137, 5.741], [7.465, 10.49, 1.397], [9.491, 0.728, 9.623], [4.38, 3.757, 0.746], [2.426, 8.974, 6.329], [3.335, 10.641, 4.384], [1.18, 1.397, 5.011], [9.66, 1.586, 3.595], [6.323, 0.56, 7.583], [4.493, 6.15, 2.237], [0.963, 1.891, 8.017], [4.378, 9.566, 1.895], [4.705, 10.891, 10.396], [0.622, 4.624, 7.25]], "Sn": [[7.993, 8.557, 4.696], [0.725, 4.785, 9.263], [0.128, 0.06, 8.597], [9.812, 5.948, 4.067], [4.368, 8.135, 6.393], [2.987, 10.299, 0.355]]}}, "run_times": ["r²SCAN response to a field in our DFT code, 4 runs (103 atoms): 28 to 32 s each on one H100."]}